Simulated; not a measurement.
{"formula": "Rb5TlS4", "space_group": "Pmmn", "property": "Bader charges", "method": {"name": "r²SCAN+rVV10, with Bader's analysis of the density", "program": "our DFT code", "known_error": "In our tests on over 100 crystals, our DFT code's and VASP's mean charges of an element differed by 0.01 e in the median, and by about 0.3 e at most, in perchlorates, where our DFT code's match a calculation with all the electrons."}, "notes": ["A Bader charge is not an oxidation state: in a salt it's usually smaller, and in an alloy it also counts how the atoms share the space.", "Our own script averages the atoms' charges, and gives any maximum of the density on a bond between two like atoms of a non-metal or metalloid to those atoms.", "The values leave out spin–orbit coupling.", "The remaining notes are on the crystal's structure and ground state.", "The gap in r²SCAN+rVV10 is typically 20 to 30% too narrow, by our tests."], "structure": {"origin_choice": 2, "cell": {"a": 9.609, "b": 10.082, "c": 7.852}, "sites": [["Rb", "2a", 0.25, 0.25, 0.1518], ["Rb", "8g", 0.0101, 0.5567, 0.2634], ["Tl", "2b", 0.25, 0.75, 0.7846], ["S", "4e", 0.25, 0.5377, 0.9685], ["S", "4f", 0.5263, 0.25, 0.3961]], "relaxed_in": "r²SCAN+rVV10", "starting_structure": "a calculated one from the Alexandria database"}, "values": {"mean_charges_e": {"Rb": 0.79, "Tl": 0.88, "S": -1.21}, "mean_basin_volumes_Å3": {"Rb": 30.4, "Tl": 25.9, "S": 41.3}}, "ground_state": {"method": "r²SCAN+rVV10", "program": "our DFT code", "energy_above_hull_meV_per_atom": 51, "magnetic_order": "none"}, "notes_on_the_results": {"notes": ["The basins leave out 10% of the cell, where the density is under 0.001 electrons per bohr³."]}, "run_times": {"this_property": ["Our DFT code, r²SCAN+rVV10 single point with Bader charges (20 atoms, 54 k-points): 9 s on 16 vCPUs (AMD EPYC)."]}}